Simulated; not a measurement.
{"formula": "Ba4Si23", "space_group": "Pm-3n", "property": "dilute substitutional solute", "of": {"solute": "Ti"}, "method": {"name": "r²SCAN supercell, relaxed in a fixed cell and corrected for its strain", "program": "dft", "known_error": "In pure non-magnetic metals, plain r²SCAN missed 22 measured heats of solution by 0.13 eV on average and up to 0.5, 32 changes of volume by 0.6 Å³ and up to 3.8, with transition metals' the worst, and 18 bindings with a vacancy by 0.07 eV and up to 0.2, and all three heats at saturation were 0.3 to 0.7 eV too high; no compound was checked."}, "notes": ["One atom of Ti took the place of one of Si or Ba in a supercell of 54 atoms that repeats every 10.4 Å, and the atoms were relaxed in the fixed cell. Each of five unlike sites was calculated.", "An element's sites are numbered in the order in which the structure lists them.", "The remaining notes are on the crystal's structure and ground state.", "The measured crystal that matches it was made under high pressure, and may be only metastable at normal pressure."], "structure": {"cell": {"a": 10.354}, "sites": [["Ba", "2a", 0, 0, 0], ["Ba", "6c", 0.25, 0, 0.5], ["Si", "6d", 0.25, 0.5, 0], ["Si", "16i", 0.1854, 0.1854, 0.1854], ["Si", "24k", 0, 0.1211, 0.3065]], "relaxed_in": "r²SCAN", "starting_structure": "a measured one from the Crystallography Open Database"}, "values": {"replaces": "Si", "site": ["Si", "6d", 0.25, 0.5, 0], "heat_of_solution_from_its_element_eV": -0.02, "chemical_potential_of_the_replaced_atom_for_that_heat_from_its_element_eV": 0.0, "heat_of_solution_at_saturation_eV": 1.62, "change_of_volume_Å3_per_solute_atom": 11.5, "solute_moment_μB": 1.0}, "ground_state": {"method": "r²SCAN", "program": "dft", "energy_above_hull_meV_per_atom": 71, "magnetic_order": "none"}, "notes_on_the_results": {"notes": ["Its heat of solution on Si1 is −0.02 eV, counted from ω-Ti (space group P6/mmm, lower in r²SCAN than its usual form). By these energies the host lies above a mixture of other phases, and so can't grow in equilibrium. The conditions that those would set stand in for its growth, with a chemical potential, counted from the element at 0 K, of 0.00 eV for Si. The heat would be 0.19 eV on Si2, 0.19 eV on Ba1, 0.47 eV on Si3 and 0.89 eV on Ba2. At saturation the heat on Si1 is 1.62 eV, with chemical potentials, counted from the elements at 0 K, of −1.64 eV for Ti and 0.00 eV for Si, in equilibrium with elemental Si and solid TiSi₂ from the Materials Project. The higher the heat at saturation, the less dissolves. The host lies 71 meV per atom above its competing phases of other formulas, and is taken as level with them for the chemical potentials, which is a convention: setting them by the host and some of those phases could move a heat by many times that much.", "With the Ti on Si1, relaxing moves the nearest atoms: 4 Si by between 0.07 Å inwards and 0.29 Å outwards. The Ti ends 0.28 Å off the site, and as nearest neighbours has 4 Si at 2.48 to 2.57 Å. By the cell's stress and the host's bulk modulus, each atom of Ti would swell the crystal by 11.5 Å³, or 56% of a mean atom's volume. For the fixed cell's strain, 0.02 eV has been taken off its energy there. The Ti has a moment of 1.02 μB. A real solute's may fluctuate or be screened, which this calculation can't show, and its size and heat depend on it. The cell has a net moment of 1.91 μB, along the solute's.", "On Si2 the Ti would change the volume by +11.6 Å³, ends 1.02 Å off the site, has next to no moment, and has 6 Si at 2.41 to 2.79 Å. On Ba1 it would change the volume by −13.1 Å³, has a moment of 1.99 μB, and has 20 Si at 3.24 to 3.32 Å. On Si3 it would change the volume by +11.9 Å³, ends 0.73 Å off the site, has a moment of 0.74 μB, and has 5 Si at 2.48 to 2.82 Å. On Ba2 it would change the volume by +4.5 Å³, ends 1.83 Å off the site, has a moment of 0.98 μB, and has 6 Si at 2.56 to 2.76 Å.", "No site between the atoms was calculated. Each cell was relaxed again after the Ti had been pushed 0.3 Å off its place, so that no symmetry could hold it. That lowered the cell's energy by 0.02 eV for the lone Ti on Si1, 0.76 eV for the lone Ti on Si2, 0.12 eV for the lone Ti on Si3 and 1.09 eV for the lone Ti on Ba2, and the results above are for those forms. A lower form may still have been missed. Zero-point motion and the entropy of vibrations are left out."]}, "run_times": {"this_property": ["Choice of a supercell: 2 s on 16 vCPUs (AMD EPYC).", "r²SCAN single point, 21 runs (54 atoms): from 12 s (3×3×3 k-mesh, spin-polarised) to 6.9 min (128 k-points, spin-polarised) on 16 vCPUs, summing to 39 min.", "r²SCAN relaxation in a fixed cell, 26 runs (54 atoms, 3×3×3 k-mesh): from 13 s (4 steps) to 8.6 min (spin-polarised, 14 steps) on 16 vCPUs, summing to 47 min.", "Together these used 23 vCPU-hours.", "Its runs, timed or not, include those on the perfect crystal, but not any shared ones behind its elements' energies and its competing phases."]}}